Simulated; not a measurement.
{"formula": "Y4CuAl12", "space_group": "Im-3m", "property": "plasma frequency and Fermi velocity", "method": {"name": "r²SCAN", "program": "The DFT code and BoltzTraP2 26.3.1", "known_error": "In our tests on 28 metals, its plasma frequencies missed the measured ones by 13% in the median and were mostly too high, most of all in the magnets Fe and FeSn, at 1.7 and 2.6 times the measured."}, "notes": ["BoltzTraP2 interpolated the bands from 444 irreducible k-points. The sums over the Fermi surface are at 300 K, without spin–orbit coupling. The plasma frequency is Drude's, unscreened. All electrons are taken to have one mean free path λ, which isn't calculated. Correlations that make electrons heavier are left out."], "values": {"plasma_frequency_eV": 3.71, "rms_fermi_velocity_1e5_m_per_s": 5.84, "resistivity_times_mean_free_path_1e-16_ohm_m2": 22.1}, "structure": {"cell": {"a": 8.598}, "sites": [["Y", "8c", 0.25, 0.25, 0.25], ["Cu", "2a", 0, 0, 0], ["Al", "12d", 0.25, 0, 0.5], ["Al", "12e", 0.2913, 0, 0]], "relaxed_in": "r²SCAN", "starting_structure": "a calculated one from the Alexandria database"}, "ground_state": {"method": "r²SCAN", "program": "dft", "energy_above_hull_meV_per_atom": 32, "magnetic_order": "none"}, "notes_on_the_results": {"notes": ["On their own k-mesh, these sums have 0.29 states per eV and atom at the Fermi level."]}, "run_times": {"this_property": ["r²SCAN single point with band energies (17 atoms, 6×6×6 k-mesh, bands at 20 k-points): 12 s on 4 vCPUs (AMD EPYC).", "r²SCAN single point with band energies, 8 runs (17 atoms, 6×6×6 k-mesh): from 7 s (bands at 35 k-points) to 20 s (bands at 320 k-points) on 16 vCPUs (AMD EPYC), summing to 1.9 min.", "BoltzTraP2, band interpolation and Boltzmann transport, 5 runs (17 atoms): from 6 s (6 bands, 20 irreducible k-points) to 11 s (7 bands, 444 irreducible k-points) on 4 vCPUs (AMD EPYC), summing to 39 s.", "Together these used 34 vCPU-minutes."]}}